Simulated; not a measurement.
{"series": "Si in the voids of amorphous Ta–Si–N with about 2.5 to 3 Ta to each Si", "what_changes": "the share of N", "about": "These values are gathered from the members' own records, and the series may have further members that aren't given here. A pair of members is compared in the methods that have both. The methods disagree on it if two put it in opposite orders, each by more than any stated margin, and it's otherwise too close to tell if one is within that margin. Signs are counted likewise. A percentage is null where the mean size is within the margin. Agreement between methods doesn't show that they're right.", "quantities": [{"quantity": "the mean solution energy of an extra atom that was put into a void, against its element, in eV", "methods_and_checks": ["Plane-wave PAW DFT, on paths that a learned potential proposed, in cells of 100 to 120 atoms that learned potentials quenched. The other methods are single points on them, and PBEsol's and RPBE's are scaled to their own volumes. This missed its check. It rests on three loose measurements of Cu's activation energy, with a mark of 25% on average. The last probably includes the energy of solution, and our mean top over the element is 58% under it. We found no value that we could use for amorphous Ta–N, Ta–Si–N, Ti–Si–N, W–N or a carbide. In 32 scored cases in metallic glasses the same barrier was on average 53% off, and too low in all. So these single hops' barriers and rates shouldn't be taken for those of long-range diffusion. No solution energy was checked. Sites differ, so in nitrides and carbides a case's mean solution energy has a standard error of about 0.24 eV (34% of its typical size), and its mean barrier one of 0.23 eV (18%). In other hosts those are 0.16 eV (26%) and 0.18 eV (16%)."], "members": [{"member": "amorphous Ta₇₅Si₂₅", "note": "In 1 of 6 places it took a host atom's site.", "r²SCAN": 0.04, "PBEsol": -0.15, "RPBE": 0.04}, {"member": "amorphous Ta₅₀Si₂₀N₃₀", "note": "In 3 of 6 places it took a host atom's site. Its record has doubts on 1 of 6 places.", "PBEsol": 0.42, "RPBE": 0.62}, {"member": "amorphous Ta₃₆Si₁₄N₅₀", "note": "Its record has doubts on 3 of 6 places.", "r²SCAN": 0.74, "PBEsol": 0.24, "RPBE": 0.81}]}, {"quantity": "the mean barrier of the lowest single hop that was found from where it came to rest, in eV", "methods_and_checks": ["Plane-wave PAW DFT, on paths that a learned potential proposed, in cells of 100 to 120 atoms that learned potentials quenched. The other methods are single points on them, and PBEsol's and RPBE's are scaled to their own volumes. This missed its check. It rests on three loose measurements of Cu's activation energy, with a mark of 25% on average. The last probably includes the energy of solution, and our mean top over the element is 58% under it. We found no value that we could use for amorphous Ta–N, Ta–Si–N, Ti–Si–N, W–N or a carbide. In 32 scored cases in metallic glasses the same barrier was on average 53% off, and too low in all. So these single hops' barriers and rates shouldn't be taken for those of long-range diffusion. No solution energy was checked. Sites differ, so in nitrides and carbides a case's mean solution energy has a standard error of about 0.24 eV (34% of its typical size), and its mean barrier one of 0.23 eV (18%). In other hosts those are 0.16 eV (26%) and 0.18 eV (16%)."], "members": [{"member": "amorphous Ta₇₅Si₂₅", "note": "In 1 of 6 places it took a host atom's site.", "r²SCAN": 1.01, "PBEsol": 0.96, "RPBE": 0.94}, {"member": "amorphous Ta₅₀Si₂₀N₃₀", "note": "In 3 of 6 places it took a host atom's site. Its record has doubts on 1 of 6 places.", "r²SCAN": 1.37, "PBEsol": 1.34, "RPBE": 1.24}, {"member": "amorphous Ta₃₆Si₁₄N₅₀", "note": "Its record has doubts on 3 of 6 places.", "r²SCAN": 1.2, "PBEsol": 1.16, "RPBE": 1.06}], "agreement": {"margin": 0.05, "all methods": {"on_each_member's_sign": {"agree": 3, "disagree": 0}, "on_each_pair's_order": {"agree": 3, "disagree": 0}}, "PBEsol against r²SCAN": {"on_each_member's_sign": {"agree": 3, "disagree": 0}, "on_each_pair's_order": {"agree": 3, "disagree": 0}, "mean_difference": -0.04, "mean_absolute_difference_as_percent_of_the_mean_size": 3.4, "mean_absolute_difference_in_changes_between_members_as_percent_of_their_mean_size": 5.6}, "RPBE against r²SCAN": {"on_each_member's_sign": {"agree": 3, "disagree": 0}, "on_each_pair's_order": {"agree": 3, "disagree": 0}, "mean_difference": -0.113, "mean_absolute_difference_as_percent_of_the_mean_size": 9.5, "mean_absolute_difference_in_changes_between_members_as_percent_of_their_mean_size": 19.4}}}, {"quantity": "the mean energy at that hop's top, against the guest's element, in eV", "methods_and_checks": ["Plane-wave PAW DFT, on paths that a learned potential proposed, in cells of 100 to 120 atoms that learned potentials quenched. The other methods are single points on them, and PBEsol's and RPBE's are scaled to their own volumes. This missed its check. It rests on three loose measurements of Cu's activation energy, with a mark of 25% on average. The last probably includes the energy of solution, and our mean top over the element is 58% under it. We found no value that we could use for amorphous Ta–N, Ta–Si–N, Ti–Si–N, W–N or a carbide. In 32 scored cases in metallic glasses the same barrier was on average 53% off, and too low in all. So these single hops' barriers and rates shouldn't be taken for those of long-range diffusion. No solution energy was checked. Sites differ, so in nitrides and carbides a case's mean solution energy has a standard error of about 0.24 eV (34% of its typical size), and its mean barrier one of 0.23 eV (18%). In other hosts those are 0.16 eV (26%) and 0.18 eV (16%)."], "members": [{"member": "amorphous Ta₇₅Si₂₅", "note": "In 1 of 6 places it took a host atom's site.", "r²SCAN": 1.05, "PBEsol": 0.81, "RPBE": 0.98}, {"member": "amorphous Ta₅₀Si₂₀N₃₀", "note": "In 3 of 6 places it took a host atom's site. Its record has doubts on 1 of 6 places.", "r²SCAN": 2.06, "PBEsol": 1.76, "RPBE": 1.86}, {"member": "amorphous Ta₃₆Si₁₄N₅₀", "note": "Its record has doubts on 3 of 6 places.", "r²SCAN": 1.94, "PBEsol": 1.4, "RPBE": 1.87}], "agreement": {"margin": 0.05, "all methods": {"on_each_member's_sign": {"agree": 3, "disagree": 0}, "on_each_pair's_order": {"agree": 2, "disagree": 0, "too_close_to_tell": 1}}, "PBEsol against r²SCAN": {"on_each_member's_sign": {"agree": 3, "disagree": 0}, "on_each_pair's_order": {"agree": 3, "disagree": 0}, "mean_difference": -0.36, "mean_absolute_difference_as_percent_of_the_mean_size": 21.4, "mean_absolute_difference_in_changes_between_members_as_percent_of_their_mean_size": 29.7}, "RPBE against r²SCAN": {"on_each_member's_sign": {"agree": 3, "disagree": 0}, "on_each_pair's_order": {"agree": 2, "disagree": 0, "too_close_to_tell": 1}, "mean_difference": -0.113, "mean_absolute_difference_as_percent_of_the_mean_size": 6.7, "mean_absolute_difference_in_changes_between_members_as_percent_of_their_mean_size": 12.9}}}]}